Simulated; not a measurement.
{"formula": "Sc4PdAgZn2", "space_group": "R-3m", "property": "surface energy and work function", "of": {"face": "(1 1 -2 0)", "termination": "Sc4PdAgZn2, with Sc4PdAgZn2 at 2.37 Å beneath it as cut"}, "method": {"name": "r²SCAN on a slab", "program": "dft", "known_error": "In our r²SCAN tests, work functions were 0.2 eV too low on average and up to 0.7 (37 faces of 16 crystals), and five elements' mean surface energies within 21% of measurement; compounds' are untested."}, "notes": ["The surface stress is rough: in our test on one face of a metal, it went from 0.8 to 1.9 N/m with the mesh and the thickness.", "The cut breaks 12.6 Sc–Sc (3.28 to 3.43 Å), 12.6 Sc–Zn (2.86 to 2.94 Å), 6.3 Ag–Zn (3.32 Å), 6.3 Pd–Zn (3.37 Å), 6.3 Sc–Ag (2.92 Å) and 6.3 Sc–Pd (2.88 Å) bonds per nm², for the two new faces together.", "The slab is bare and stoichiometric. A learned potential (PET-OMat) chose its cut and starting positions, from which r²SCAN relaxed it. A reconstruction may have been missed, and no other thickness was tried."], "values": {"surface_energy_J_per_m2": 1.33, "work_function_eV": 3.73, "tensile_surface_stress_averaged_over_directions_N_per_m": 1.3, "outer_atoms_move_out_from_slab_middle_A": {"Sc": 0.03, "Zn": -0.03, "Ag": -0.14, "Pd": -0.38}}, "structure": {"cell": {"a": 4.735, "c": 23.153}, "sites": [["Sc", "6c", 0, 0, 0.1219], ["Sc", "6c", 0, 0, 0.3724], ["Pd", "3a", 0, 0, 0], ["Ag", "3b", 0, 0, 0.5], ["Zn", "6c", 0, 0, 0.2478]], "relaxed_in": "r²SCAN", "starting_structure": "a calculated one from the Alexandria database", "slab": {"atoms": 40, "thickness_A": 11.8, "surface_cell": {"a": 8.19, "b": 8.2, "gamma": 109.5}}}, "ground_state": {"method": "r²SCAN", "program": "dft", "energy_above_hull_meV_per_atom": 14, "magnetic_order": "none"}, "run_times": {"this_property": ["The learned potential PET-OMat, first guess at the structure, which DFT may not use (8 atoms): 10 s on 4 vCPUs (Intel Xeon).", "The learned potential PET-OMat, screening and relaxations of candidate slabs, 3 runs (at most 112 atoms): from 33 s (1 face) to 4.0 min (15 faces) on 16 vCPUs, summing to 5.6 min.", "r²SCAN relaxation in a fixed cell, 5 runs (cell with vacuum): from 16 s (16 atoms, 64 k-points, 4 steps) to 1.7 min (24 atoms, 64 k-points, 5 steps) on 16 vCPUs (AMD EPYC), summing to 4.2 min.", "r²SCAN single point, 9 runs: from 11 s (8 atoms, 1,372 k-points) to 2.8 min (48 atoms, 42 k-points, cell with vacuum) on 16 vCPUs, summing to 9.8 min.", "r²SCAN single point (8 atoms, 1,296 k-points): 1.9 min on 4 vCPUs (Intel Xeon).", "Together these used 5.4 vCPU-hours.", "These runs were for 5 cuts of its faces together."]}}